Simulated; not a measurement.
{"formula": "GdVO4", "space_group": "I4_1/amd", "property": "core-level shift in X-ray photoemission", "of": {"line": "V 2p", "reference": "vanadium, in space group 229"}, "method": {"name": "r²SCAN without spin–orbit coupling, with a core electron taken out of one atom in a supercell of 48 atoms, and the valence electrons relaxed (ΔSCF). Our own script subtracts the reference crystal's result", "program": "VASP 6.6.1, with our DFT code and pydefect 0.10.1 for a charged supercell's images", "known_error": "Our only tests on magnets were ten lines of Fe, Co, Ni, NiO, Co₃Sn₂S₂, CuBi₂O₄ and VN (to which r²SCAN gives moments), of which divalent Cu's lay 1.5 eV below the measured one, and the others from 0.7 below to 0.4 above, while in ionic oxides without moments most lines were about 1 eV too high."}, "notes": ["The hole leaves the supercell charged. The screening part includes a correction of +0.54 eV for its periodic images, with the electrons' permittivity of 4.1 to 5.1 that our DFT code gives in PBEsol+U.", "Counted from the valence band's top, as the known error's measurements of such crystals are too, a shift tells as much of that top as of the atom's charge. Counted from the Fermi level, as most spectra are, the line would lie higher by up to that top's real distance from the conduction band. The top is r²SCAN's, whose error differs between kinds of state, so a small shift between two crystals with unlike tops may be the functional's.", "The f states of Gd are treated as ordinary bands, without spin–orbit coupling or a correction for their correlation. If they lie at the valence band's top, the energy, which is counted from there, is less sure than usual.", "A positive shift is a higher binding energy than the reference's. The initial-state part is from the level's depth in the ground state, and the screening part is positive where the hole is screened less well than in the reference. Satellites, vibrations and surfaces are left out.", "The level's depth is from the crystal's own cell, and the screening part from two runs of the supercell with the same settings, with the hole and without. There the hole's atom is a species of its own, and the others may have softer PAW files.", "The reference was calculated at its measured structure.", "The remaining notes are on the crystal's structure and ground state.", "In a wide-gap oxide of Ti, V, Nb, Ta, Mo or W, the gap in r²SCAN is typically 0 to 15% below the measured edge of absorption, by our tests.", "r²SCAN can choose the wrong magnetic order, or give one to a crystal that really has none."], "structure": {"origin_choice": 2, "cell": {"a": 7.215, "c": 6.34}, "sites": [["Gd", "4a", 0, 0.75, 0.125], ["V", "4b", 0, 0.25, 0.375], ["O", "16h", 0, 0.0677, 0.2032]], "relaxed_in": "r²SCAN", "starting_structure": "a measured one from the Crystallography Open Database"}, "values": {"binding_energy_from_the_valence_band_top_eV": 514.14, "binding_energy_shift_eV": 2.04, "initial_state_part_eV": -0.03, "screening_part_eV": 2.08, "counted_from": "the valence band's top", "reference_counted_from": "the Fermi level"}, "ground_state": {"method": "r²SCAN", "program": "our DFT code", "energy_above_hull_meV_per_atom": 0, "magnetic_order": "antiferromagnetic"}, "notes_on_the_results": {"notes": ["The spins were started in the crystal's antiferromagnetic order. The reference, vanadium, is calculated with no moments allowed, so any shift includes what the moments themselves do."]}, "run_times": {"this_property": ["Our DFT code, PBEsol+U DFPT permittivity and Born charges with their ground state (12 atoms, 4×4×4 k-mesh, spin-polarised): 29 s on 16 vCPUs (AMD EPYC).", "pydefect, image-charge correction: 2 s on 4 vCPUs (AMD EPYC).", "Its runs, timed or not, include those on its reference."]}}